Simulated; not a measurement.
{"formula": "Mg2Pd4GaSn", "space_group": "R-3m", "property": "plasma frequency and Fermi velocity", "method": {"name": "r²SCAN", "program": "The DFT code and BoltzTraP2 26.3.1", "known_error": "In our tests on 28 metals, its plasma frequencies missed the measured ones by 13% in the median and were mostly too high, most of all in the magnets Fe and FeSn, at 1.7 and 2.6 times the measured."}, "notes": ["BoltzTraP2 interpolated the bands from 3818 irreducible k-points. The sums over the Fermi surface are at 300 K, without spin–orbit coupling. The plasma frequency is Drude's, unscreened. All electrons are taken to have one mean free path λ, which isn't calculated. Correlations that make electrons heavier are left out."], "values": {"plasma_frequency_eV": 6.34, "rms_fermi_velocity_1e5_m_per_s": 9.44, "resistivity_times_mean_free_path_1e-16_ohm_m2": 11.9, "lowest_plasma_frequency_eV": 5.52, "highest_plasma_frequency_eV": 6.71, "resistivity_times_mean_free_path_along_best_axis_1e-16_ohm_m2": 10.6, "resistivity_times_mean_free_path_along_worst_axis_1e-16_ohm_m2": 15.8}, "structure": {"cell": {"a": 4.465, "c": 21.976}, "sites": [["Mg", "6c", 0, 0, 0.2502], ["Pd", "6c", 0, 0, 0.1188], ["Pd", "6c", 0, 0, 0.3713], ["Ga", "3a", 0, 0, 0], ["Sn", "3b", 0, 0, 0.5]], "relaxed_in": "r²SCAN", "starting_structure": "a calculated one from the Alexandria database"}, "ground_state": {"method": "r²SCAN", "program": "dft", "energy_above_hull_meV_per_atom": 4, "magnetic_order": "none"}, "notes_on_the_results": {"notes": ["The plasma frequency is 6.71 eV in the ab plane and 5.52 along c, with a root mean square of 6.34. On their own k-mesh, these sums have 0.27 states per eV and atom at the Fermi level.", "The resistivity times λ is 10.6 × 10⁻¹⁶ Ω m² in the ab plane and 15.8 along c, with a harmonic mean of 11.9."]}, "run_times": {"this_property": ["r²SCAN single point with band energies, 2 runs (8 atoms, 392 k-points): 13 s (bands at 88 k-points) and 21 s (bands at 169 k-points) on 4 vCPUs (AMD EPYC).", "r²SCAN single point with band energies, 9 runs (8 atoms, 392 k-points): from 12 s (bands at 320 k-points) to 25 s (bands at 1,273 k-points) on 16 vCPUs (AMD EPYC), summing to 2.5 min.", "BoltzTraP2, band interpolation and Boltzmann transport, 4 runs (8 atoms, 5 bands): from 9 s (88 irreducible k-points) to 18 s (1,248 irreducible k-points) on 4 vCPUs (AMD EPYC), summing to 49 s.", "BoltzTraP2, band interpolation and Boltzmann transport (8 atoms, 5 bands, 3,818 irreducible k-points): 84 s on 32 vCPUs (AMD EPYC).", "Together these used 91 vCPU-minutes."]}}